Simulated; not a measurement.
{"formula": "BaV2O5(SeO3)", "space_group": "Pnma", "property": "relaxed structure and ground state", "method": {"name": "r²SCAN+rVV10", "program": "dft", "in_general": "The crystal is relaxed with density functional theory in a plane-wave PAW code, using r²SCAN+rVV10, with spin. That is r²SCAN, a meta-GGA functional, with the nonlocal rVV10 term for dispersion forces. DFT starts from a learned potential's guess (PET-MAD or PET-OMat) where that lies near the starting structure, and from the starting structure too where the guess goes far. A few collinear magnetic orders are tried wherever a moment survives, and the relaxation keeps the starting symmetry unless such an order lowers it. All this is at 0 K, for perfectly ordered crystals, without zero-point energy, spin–orbit coupling or a Hubbard U."}, "structure": {"cell": {"a": 13.845, "b": 5.355, "c": 8.909}, "sites": [["Ba", "4c", 0.0781, 0.25, 0.1911], ["V", "4c", 0.2856, 0.25, 0.434], ["V", "4c", 0.3428, 0.25, 0.0243], ["Se", "4c", 0.1, 0.25, 0.7723], ["O", "4c", 0.2769, 0.25, 0.1814], ["O", "4c", 0.3026, 0.25, 0.6101], ["O", "4c", 0.4558, 0.25, 0.0761], ["O", "4c", 0.4811, 0.25, 0.7397], ["O", "8d", 0.1114, 0.0042, 0.9006], ["O", "8d", 0.1908, 0.0136, 0.4151]], "relaxed_in": "r²SCAN+rVV10", "starting_structure": "a measured one from the Crystallography Open Database", "before_relaxation": {"space_group": "Pnma", "cell": {"a": 13.929, "b": 5.379, "c": 8.985}, "sites": [["Ba", "4c", 0.0768, 0.25, 0.1924], ["V", "4c", 0.2851, 0.25, 0.4332], ["V", "4c", 0.3419, 0.25, 0.0232], ["Se", "4c", 0.1009, 0.25, 0.779], ["O", "4c", 0.2772, 0.25, 0.18], ["O", "4c", 0.3011, 0.25, 0.6082], ["O", "4c", 0.4542, 0.25, 0.073], ["O", "4c", 0.4826, 0.25, 0.74], ["O", "8d", 0.1099, 0.0047, 0.9034], ["O", "8d", 0.1913, 0.0127, 0.4135]]}}, "values": {"volume_Å3_per_atom": 13.76, "density_g_per_cm3": 4.49, "formation_energy_eV_per_atom": -2.37, "cohesive_energy_eV_per_atom": 5.5, "band_gap_eV": 2.13, "least_direct_gap_eV": 2.21, "magnetic_order": "none"}, "measured": ["Measured at an unlisted temperature: a = 13.929 Å, b = 5.379 Å and c = 8.985 Å (Yeon et al., Inorganic Chemistry, 2011; COD 4327889). The relaxed volume is 1.9% smaller. In the measured cell, the relaxed fractional coordinates put every atom within 0.07 Å of its measured place."], "notes_on_the_results": {"notes": ["Relaxed BaV₂O₅(SeO₃): space group Pnma, 48 atoms in the primitive cell, 13.76 Å³ per atom, 4.49 g/cm³", "Neighbours: Ba has 12 O at 2.68 to 3.23 Å. V1 has 6 O (1 at 1.59, 4 at 1.83 to 1.99 and 1 at 2.25 Å) [VO₆ octahedron, uneven bonds, angles 83 to 101°]. V2 has 4 O (1 at 1.63, 1 at 1.67 and 2 at 1.78 Å) [VO₄ tetrahedron, angles 105 to 114°]. Se has 3 O (1 at 1.65 and 2 at 1.75 Å) [SeO₃ trigonal pyramid]. O1 has 2 V at 1.67 and 2.25 Å (144° apart) and 1 Ba at 2.75 Å. O2 has 1 V at 1.59 Å and 2 Ba at 3.23 Å. O3 has 1 V at 1.63 Å and 1 Ba at 2.68 Å. O4 has 1 Se at 1.65 Å and 2 Ba at 2.83 Å. O5 has 1 Se at 1.75 Å, 1 V at 1.99 Å (Se–O–V 133°) and 2 Ba at 2.94 and 3.07 Å. O6 has 2 V at 1.78 and 1.83 Å (133° apart) and 1 Ba at 2.83 Å. The shortest V–V distance is 3.31 Å and Ba–V 3.60 Å.", "DFT ends in this structure both from the starting structure and from a learned potential's guess.", "Formation energy: −2.370 eV per atom, from bcc Ba (space group Im-3m), bcc V (space group Im-3m), trigonal Se (space group P3_121) and O₂ molecules.", "Magnetism: no moments survive from a start with parallel spins.", "Band gap (r²SCAN+rVV10): 2.13 eV, indirect, from the zone-boundary point k = (0, 0.5, 0.5) to Γ. The least direct gap is 2.21 eV, at Γ. Here k is in the reciprocal axes of the conventional cell."]}, "run_times": {"this_calculation": ["The learned potential PET-OMat, first guess at the structure, which DFT may not use (48 atoms): 17 s on 4 vCPUs (AMD EPYC).", "r²SCAN+rVV10 single point, 3 runs (48 atoms): from 19 s to 32 s (both of those: 16 k-points, spin-polarised) on 16 vCPUs, summing to 75 s.", "r²SCAN+rVV10 relaxation, 2 runs (48 atoms): 15 s (12 k-points, 8 steps) and 70 s (16 k-points, 10 steps) on 16 vCPUs.", "r²SCAN+rVV10 single point with band energies, 2 runs (48 atoms, 16 k-points): 9 s (bands at 10 k-points) and 27 s (bands at 47 k-points) on 16 vCPUs (AMD EPYC).", "Together these used 53 vCPU-minutes."]}}